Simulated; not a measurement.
{"property": "capture of carriers at a defect's level", "host": "monoclinic HfO₂", "formula": "HfO2", "space_group": "P2_1/c", "defect": "S on a site of O next to W on a site of Hf", "symbol": "S_O–W_Hf", "level": "(+3/+2)", "lies_on": "site 2 of O's 2 kinds (3 Hf at a mean 2.08 Å in the crystal)", "series": ["Capture at the levels of S_O–W_Hf in monoclinic HfO₂", "Capture at the (+3/+2) level of S_O in monoclinic HfO₂, alone and with a neighbouring defect", "Capture at the (+3/+2) level of W_Hf in monoclinic HfO₂, alone and with a neighbouring defect"], "method": "Every value is calculated by DFT, and not measured, in our plane-wave PAW DFT code. Each is under its method's name: the screened hybrid HSE06; DD-r²SCAN, which is r²SCAN with a share of 1/ε∞ = 0.22 of unscreened exact exchange; the middle-range hybrid HISS; or plain r²SCAN, whose gap is too narrow. The cell has 144 sites, on r²SCAN's lattice, with one mean-value k-point and smooth cutoffs centred on 510 eV (HSE06 and HISS) and 540 eV (DD-r²SCAN and r²SCAN). Each charge's start came from a search of many sites, shapes and spins in r²SCAN and HSE06, on an earlier build. HSE06 relaxed those starts. To find two states that a downhill path joins, one charge's structure is then given the other charge and relaxed. Each method relaxed both states at those spins, and followed each along the line through the minima, with closed shells kept unpolarised. Lower electronic states were searched for at both minima's structures, and not at the other points. The points take a looser SCF tolerance than the default, which moved a test's energy by under 0.2 meV. Where the carrier leaves its orbital on the defect, the difference of the two curves is extended as a straight line. Levels have Kumagai and Oba's correction (Phys. Rev. B 89, 195205), and count from that method's own band edges. The ions beyond the cell are added, as a second vibration that a point charge displaces, to the relaxation energies, Huang–Rhys factors, light, barriers and cross-sections. Cross-sections follow Alkauskas, Yan and Van de Walle (Phys. Rev. B 90, 075202), on each method's anharmonic curves. All take HSE06's electron–phonon coupling with the bands within 26 meV of the edge, uncorrected for the cell's charge, and a point charge's Sommerfeld factor at HSE06's harmonic mean mass. That analysis is by our own code. There is no spin–orbit coupling, dispersion term, vibrational entropy or narrowing of the gap by vibrations.", "lab_check": {"result": "This kind missed most of the marks that were set before it was compared with measurements. Only its levels passed. The figures are HSE06's, mostly for Si, Ge and GaN, and no gate oxide or silicon nitride was checked.", "levels": "Passed in HSE06 and DD-r²SCAN, and missed in the other two. 55 of 57 were found, and missed by 0.13 eV on average (10% of the gap), and by up to 0.67. DD-r²SCAN's missed by 0.13, HISS's by 0.18 and r²SCAN's by 0.28. Differences within a host missed by 0.14 eV, which is 90% of their mean size, though those over 0.2 eV had the right sign in 93% of pairs. The only three in oxides (Ga₂O₃ and ZnO) were all about 0.4 eV too shallow (34 to 71% of their depth). HSE06's gaps of GaN and AlN are 8% too narrow, and the other hybrids' 5 to 16% too wide. Oxides' gaps may be further off.", "relaxation_energies": "Missed. 20 were too large by 0.17 eV on average (53% of the measured mean), as an offset and not a factor, and the other hybrids' were larger still. In GaN about 0.07 eV of that comes from how the measured ones are defined. Changes within a host were good to 28%, and those over 0.1 eV had the right sign in 96% of pairs. Ten phonon energies were 37% too low, largely as they leave out the ions beyond the cell.", "light": "Missed. All 16 energies were too low, by 0.45 eV on average (17%; DD-r²SCAN's missed by 12% and HISS's by 11%) and by up to 1.3 in ZnO, though changes over 0.2 eV within a host all had the right sign. Ten widths in GaN were within 11% on average, but their order was unreliable.", "cross_sections": "Missed badly. 30 of 44 got a value. The 16 that release under three times their relaxation energy were off by a median factor of 10, and by up to 10⁵. The other 14 were off by a median factor of about 6,000, and by up to 10¹⁰ or more, nearly all too low, as were all 7 at attractive centres.", "barriers": "Missed. The cross-sections' own had a value for only 11, which missed by 0.02 eV on average, or as much as their size. Of the 16 classical barriers on the curves, 8 were under 0.1 eV, and the rest were 0.12 to 2.3 eV. So a high barrier or a small cross-section here doesn't show that the real capture is slow."}, "known_error": "A random sample, of 69 levels of 25 defects, was repeated in HSE06 in a cell about twice as large, at one k-point. In gaps over 2 eV the levels moved by 0.3% of the gap on average, the relaxation energies by 1.5% of their mean and the barriers by 5% of theirs. In narrower gaps those were 1.3%, 7% and 27%, the last mostly in a few cases. Cross-sections typically moved under twofold, but at worst by over 10⁵ (in Ge). By the later, fuller set of those repeats, about one in nine distances between the minima, and one in seven Huang–Rhys factors, moved by 10% or more. Searching 26 crossings in all coordinates changed their barriers by about 20% of their mean, and lowered 5 by over 0.1 eV. In a small cell, VASP's HSE06 repeated 172 sums of the two relaxation energies to 0.3% of their mean in the wider gaps, and to 0.5% in the narrower. In one more it ended in another electronic state, and was 55% higher. A barrier that rests on an extended curve is rough. Searching 61 defects again, with three times the random moves, found a lower state at 7 of their 183 stable charges (4%).", "definitions": "Q is the mass-weighted distance along the straight line from the higher charge's minimum (x = 0) to the lower's (x = 1). A charge's relaxation energy is its energy at the other's structure above its own minimum. Its phonon energy is from the cell's curvature along Q about that minimum, and its Huang–Rhys factor counts the phonons in its relaxation. A barrier on the curves is the least classical energy at which the two states meet, with the carrier at its band's edge. Tunnelling or a crossing off the line can make a real activation energy far lower, and a repulsive centre's field adds to it. Marcus's is (released − λ)²/4λ, for the mean relaxation energy λ, where the two are within twofold. A capture is inverted if it releases more than the final charge's relaxation energy. Light's energies are vertical ones, between the level and that band's edge. They're given where they lie in the gap and both charges keep the carrier on the defect, and don't show that it glows. A width is at half height, for a Gaussian. It takes one vibration along the line for all those in the cell, and so is narrower than they would give wherever soft and stiff ones both take part. A cross-section is for direct capture by many phonons alone, into one final structure, and is the coefficient over √(3kT/m), with the density-of-states mass. It leaves out capture through excited or hydrogen-like states, other vibrations, Auger capture and light, so a real one can be far larger. The carrier is taken to be in its band, though many oxides trap holes by themselves. A host's atom between the sites, with an empty site beside it, has sometimes just swung aside by about 1 Å, with its bonds whole. A small v is a vacancy.", "notes_with_values_in_HSE06_unless_they_name_another_method": ["In this host HSE06 traps a hole with no defect, about 0.11 eV from its band's edge. So a defect binds one only by as much as its level is deeper than that.", "Some of these results are doubtful; see the notes after them."], "band_gap_eV": {"HSE06": 5.72, "DD-r²SCAN": 6.58, "HISS": 6.58, "r²SCAN": 4.59}, "level_above_valence_band_eV": {"HSE06": 1.09, "DD-r²SCAN": 1.5, "HISS": 1.54, "r²SCAN": 0.39}, "distance_between_the_minima_u½Å": {"HSE06": 2.99, "DD-r²SCAN": 3.04, "HISS": 3.05, "r²SCAN": 2.82}, "longest_move_of_an_atom_Å": {"HSE06": 0.32, "DD-r²SCAN": 0.33, "HISS": 0.34, "r²SCAN": 0.31}, "part_of_each_relaxation_energy_from_ions_beyond_the_cell_eV": 0.28, "states": [{"charge": 3, "net_spin_μB": 1, "structure_in_HSE06": "One W lies on a 7-fold site of Hf, with 6 O at 1.82 to 2.16 Å and 1 S at 2.33 Å. One S lies between the sites, with 7 O at 2.24 to 2.87 Å, 1 W at 2.33 Å and 3 Hf at 2.51 to 2.94 Å. A 3-fold site of O is empty, 2.33 Å from the W and 1.03 Å from the S. Those two atoms are 2.33 Å apart.", "relaxation_is_a_rough_one_from_an_extended_curve_in": "r²SCAN", "relaxation_energy_eV": {"HSE06": 1.1, "DD-r²SCAN": 1.15, "HISS": 1.21, "r²SCAN": 0.95}, "phonon_energy_meV": {"HSE06": 29, "DD-r²SCAN": 30, "HISS": 31, "r²SCAN": 28}, "Huang_Rhys_factor": {"HSE06": 31.0, "DD-r²SCAN": 32.0, "HISS": 34.0, "r²SCAN": 27.0}}, {"charge": 2, "net_spin_μB": 0, "structure_in_HSE06": "One W lies on a 7-fold site of Hf, with 6 O at 1.84 to 2.16 Å and 1 S at 2.30 Å. One S lies 0.75 Å from a 3-fold site of O, with 1 W at 2.30 Å, 2 Hf at 2.44 to 2.59 Å and 9 O at 2.58 to 3.00 Å. Those two atoms are 2.30 Å apart. Only an atom's twelve nearest neighbours are counted, and others may be as near as the last.", "relaxation_energy_eV": {"HSE06": 1.39, "DD-r²SCAN": 1.46, "HISS": 1.53, "r²SCAN": 1.22}, "phonon_energy_meV": {"HSE06": 33, "DD-r²SCAN": 34, "HISS": 35, "r²SCAN": 33}, "Huang_Rhys_factor": {"HSE06": 37.0, "DD-r²SCAN": 38.0, "HISS": 39.0, "r²SCAN": 32.0}}], "electron_capture": {"reaction": "S_O–W_Hf(+3) + e⁻ → S_O–W_Hf(+2)", "centre": "attractive", "energy_released_eV": {"HSE06": 4.63, "DD-r²SCAN": 5.08, "HISS": 5.04, "r²SCAN": 4.19}, "barrier_rests_on_an_extended_curve_in": "HSE06, DD-r²SCAN and HISS", "barrier_on_the_curves_eV": {"HISS": "over 1.2"}, "Marcus's_barrier_eV": {"HSE06": 2.3, "DD-r²SCAN": "over 2.5", "HISS": 2.45, "r²SCAN": 2.23}, "emitted_light_eV": {"HSE06": 3.24, "DD-r²SCAN": 3.63, "HISS": 3.51, "r²SCAN": 2.97}, "its_width_at_0_K_eV": {"HSE06": 0.58, "DD-r²SCAN": 0.59, "HISS": 0.61, "r²SCAN": 0.55}, "absorbed_light_that_frees_the_carrier_eV": {"DD-r²SCAN": 6.23, "HISS": 6.25}, "doubts_on_the_cross_section": "In HSE06 the capture releases over three times its relaxation energy, where one vibration gives far too little, and other routes usually take over. An attractive centre often captures much faster through its hydrogen-like states.", "direct_multiphonon_cross_section_at_300_K_cm²": {"HSE06": "under 1e-24", "DD-r²SCAN": "under 1e-24", "r²SCAN": "under 1e-24"}, "in_HSE06": {"coupling_eV_per_u½Å": 0.026, "coupling_taken_at": "S_O–W_Hf(+2)", "Sommerfeld_factor_at_300_K": 31.0}}, "hole_capture": {"reaction": "S_O–W_Hf(+2) + h⁺ → S_O–W_Hf(+3)", "centre": "repulsive", "energy_released_eV": {"HSE06": 1.09, "DD-r²SCAN": 1.5, "HISS": 1.54, "r²SCAN": 0.39}, "barrier_on_the_curves_eV": {"HSE06": 0.0, "DD-r²SCAN": 0.04, "HISS": 0.03}, "Marcus's_barrier_eV": {"HSE06": 0.0, "DD-r²SCAN": 0.01, "HISS": 0.01, "r²SCAN": 0.11}, "emitted_light_eV": {"DD-r²SCAN": 0.35, "HISS": 0.33}, "absorbed_light_that_frees_the_carrier_eV": {"HSE06": 2.48, "DD-r²SCAN": 2.95, "HISS": 3.07, "r²SCAN": 1.61}, "doubts_on_the_cross_section": "The coupling along the line is very weak, as it is where symmetry forbids it, so other vibrations, or a band just past the edge, may carry the capture. A point charge overstates the repulsion of so heavy or weakly screened a carrier.", "direct_multiphonon_cross_section_at_300_K_cm²": {"HSE06": 2.4e-22, "DD-r²SCAN": 9.3e-23, "HISS": 1.1e-22, "r²SCAN": 5.6e-24}, "its_range_among_the_hybrids_in_decades": 0.4, "in_HSE06": {"coupling_eV_per_u½Å": 0.001, "coupling_taken_at": "S_O–W_Hf(+3)", "Sommerfeld_factor_at_300_K": 6.9e-06, "coefficient_at_300_K_cm³_per_s": 1.6e-15, "cross_section_cm²": {"150 K": 7.4e-24, "450 K": 1.1e-21}, "its_activation_energy_near_300_K_eV": 0.11}}, "agreement_between_methods": {"the_level_lies": {"in the gap's lower half": "HSE06, DD-r²SCAN, HISS and r²SCAN"}, "the_lower_barrier_on_the_curves_is": {"the hole's": "HSE06, DD-r²SCAN and r²SCAN"}, "the_electron's_capture_is": {"inverted": "HSE06, DD-r²SCAN, HISS and r²SCAN"}, "the_hole's_capture_is": {"not inverted": "HSE06 and r²SCAN", "inverted": "DD-r²SCAN and HISS"}, "range_of_λ_among_the_hybrids_as_percent_of_its_mean": 10}, "atoms_in_HSE06": {"orbital_that_takes_the_carrier": "By Löwdin's projections at x = 0.5 and one k-point, which can make like atoms differ, it has 48% on S1 (mostly p) and 20% on O6 (mostly p), and 2% on the half of the atoms that is furthest from the defect.", "bonds_and_near_distances_that_change_most_Å_from_+3_to_+2": ["S1–O6 2.24 → 2.63", "Hf1–S1 2.941 → 2.586", "Hf3–S1 2.767 → 2.998", "Hf5–S1 3.467 → 3.600", "O10–Hf6 2.287 → 2.183", "Hf4–O5 2.427 → 2.346", "Hf5–O1 2.386 → 2.309"], "columns": "atom | place at x = 0, in Å from the defect's middle | move to x = 1, in Å | moments at x = 0 and 1, in μB | Bader charges likewise", "nearest_atoms": ["W1 | -0.80 -1.27 0.20 | 0.01 0.03 0.02 | 0.02 0.00 | 3.04 3.03", "S1 | 0.24 0.81 0.35 | 0.02 -0.01 -0.32 | 0.46 0.00 | -0.58 -0.97", "O1 | 0.88 -1.99 0.27 | 0.00 -0.04 0.06 | 0.00 0.00 | -1.17 -1.19", "O2 | -1.29 -2.52 -1.16 | 0.03 0.01 0.03 | 0.00 0.00 | -1.29 -1.29", "O3 | -1.65 -2.56 1.35 | -0.03 -0.02 0.00 | 0.00 0.00 | -1.29 -1.30", "O4 | -2.21 -0.08 1.08 | 0.00 0.00 0.00 | 0.00 0.00 | -1.33 -1.33", "O5 | -1.52 -0.14 -1.39 | -0.14 -0.02 -0.01 | 0.02 0.00 | -1.33 -1.33", "O6 | 0.01 -0.59 2.09 | -0.09 -0.10 0.09 | 0.28 0.00 | -1.16 -1.30", "Hf1 | -0.18 1.18 -2.53 | 0.01 -0.01 0.05 | 0.04 0.00 | 2.75 2.72", "Hf2 | 2.53 1.63 -0.26 | -0.01 0.01 0.01 | 0.02 0.00 | 2.70 2.69", "O7 | 1.56 2.13 -2.10 | 0.03 0.02 -0.04 | 0.02 0.00 | -1.36 -1.36", "O8 | 1.24 3.16 0.37 | 0.02 0.04 -0.01 | 0.01 0.00 | -1.33 -1.34", "O9 | 0.98 -0.39 -3.10 | 0.00 0.00 -0.01 | 0.00 0.00 | -1.36 -1.36", "Hf3 | -1.05 1.15 2.78 | 0.04 -0.07 -0.04 | 0.00 0.00 | 2.77 2.77", "O10 | -1.23 2.63 -1.26 | -0.07 0.08 -0.04 | 0.04 0.00 | -1.40 -1.40", "Hf4 | -2.85 1.55 -0.27 | 0.02 -0.01 -0.03 | 0.00 0.00 | 2.77 2.77", "Hf5 | 1.89 -1.47 2.37 | -0.07 0.01 0.00 | 0.01 0.00 | 2.78 2.78", "Hf6 | -2.41 3.71 -2.90 | 0.00 0.00 0.00 | 0.00 0.00 | 2.78 2.78"]}, "curves_in_HSE06": {"columns": "x | Q in u½Å | the cell's energy in eV above its own minimum, of S_O–W_Hf(+3) | of S_O–W_Hf(+2). Brackets mark a point that the curve leaves out, as one charge's electrons are changing their state there or before it, and a dash one that wasn't obtained.", "points": ["-1.86 | -5.57 | 2.743 | (6.980)", "-1.19 | -3.56 | 1.314 | (4.702)", "-0.78 | -2.33 | 0.603 | 3.329", "-0.40 | -1.19 | 0.154 | 2.131", "0.00 | 0.00 | 0.000 | 1.109", "0.25 | 0.75 | 0.056 | 0.630", "0.50 | 1.49 | 0.216 | 0.284", "0.75 | 2.24 | 0.470 | 0.072", "1.00 | 2.99 | 0.811 | 0.000", "1.35 | 4.03 | 1.431 | 0.152", "1.69 | 5.04 | (2.055) | 0.625", "2.00 | 5.99 | – | 1.434", "2.31 | 6.90 | – | 2.643"]}, "repeats": {"HSE06_in_96_sites_at_one_k_point": {"level_above_valence_band_eV": 1.13, "distance_u½Å": 3.01, "relaxation_energies_eV": [1.12, 1.41], "barriers_eV": {"electron": 1.88, "hole": 0.0}, "sum_of_that_cell's_own_two_relaxation_energies_at_those_structures_eV": {"HSE06 in our DFT code": 1.874, "HSE06 in VASP 6.6.1, at 600 eV": 1.878}}}, "host_crystal": {"primitive_cell_Å": ["5.1136 0.0000 -0.0068", "0.0000 5.1816 0.0000", "-0.8647 0.0000 5.2237"], "supercell_matrix": [[-1, 2, -1], [1, 2, 1], [2, -1, -1]], "nearest_image_Å": 12.4, "means_over_directions_in_r²SCAN": {"optical_permittivity": 4.55, "static_permittivity": 17.6, "mean_longitudinal_optical_phonon_meV": 83}, "masses_of_one_band_and_valley_in_HSE06": {"electron": {"density_of_states": 1.6, "harmonic_mean": 1.3}, "hole": {"density_of_states": 3.1, "harmonic_mean": 2.7}}}, "notes_on_the_results": {"notes_with_values_in_HSE06_unless_they_name_another_method": ["In S_O–W_Hf(+3), S has left its site.", "S_O–W_Hf(+3) is never the lowest charge (a negative U), by at least 0.41 eV: +4 and +2 are equal at 1.50 eV from the valence band's edge.", "In the search for starts this pair at +3 lay above its separated parts at every Fermi level, so there it isn't bound, and would last only while they can't move."]}, "run_times": ["HSE06 relaxation and search for lower electronic states in our DFT code, 3 runs (144 atoms): 33 to 36 s each on one H100.", "HSE06 in our DFT code: both charges' relaxations, the points of both curves, and the searches for lower electronic states, 2 runs (96 to 144 atoms): 158 to 283 s each on one H100.", "HSE06 relaxation of the perfect supercell, and band edges in the primitive cell, in our DFT code, 2 runs (96 to 144 atoms): 12 to 19 s each on one H200.", "HSE06 electron–phonon couplings with the band edges in our DFT code (144 atoms): 167 s on one H100.", "DD-r²SCAN in our DFT code: both charges' relaxations, the points of both curves, and the searches for lower electronic states (144 atoms): 325 s on one H100.", "DD-r²SCAN relaxation of the perfect supercell, and band edges in the primitive cell, in our DFT code (144 atoms): 17 s on one H200.", "HISS in our DFT code: both charges' relaxations, the points of both curves, and the searches for lower electronic states (144 atoms): 324 s on one H100.", "HISS relaxation of the perfect supercell, and band edges in the primitive cell, in our DFT code (144 atoms): 49 s on one H200.", "r²SCAN in our DFT code: both charges' relaxations, the points of both curves, and the searches for lower electronic states (144 atoms): 1,324 s on 32 vCPUs (AMD EPYC 9755).", "r²SCAN relaxation of the perfect supercell, and band edges in the primitive cell, in our DFT code (144 atoms): 20 s on 32 vCPUs (AMD EPYC)."]}